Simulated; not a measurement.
{"formula": "Pd2Pt3Al3", "space_group": "Immm", "property": "optical response and colour of a metal", "method": {"name": "r²SCAN", "program": "dft", "known_error": "In our tests on 21 metals, its reflectance near 633 nm missed the measured one by 4 percentage points in the median, but by 19 to 28 in copper, TiN and AuAl₂, and in an earlier test by 38 in VN."}, "notes": ["The spectrum is that of independent particles, without local fields or spin–orbit coupling. The free electrons' damping isn't calculated, but taken as 0.1 eV. The transitions between bands are smeared by 0.1 eV, and their lifetimes, which would smooth peaks and dips, are left out.", "A reflectance is a flat surface's at normal incidence, and the colour is that of its mirror reflection in daylight. They and ε are means over polarisations. The film is free-standing and has that mean ε, and the sunlight is AM1.5G. The sphere is far smaller than the wavelength, and a value for a range is a mean over photon energy.", "The lowest plasmon is taken as the first energy at which ε₁ rises through zero with an ε₂ under 2, or under 5 if that zero is sharp. The strongest peak of energy loss can lie far higher. Over 8 eV ε₁ often grazes zero, so the plasmon can be many eV wide, and another zero could have counted. Its energy hasn't been tested against measurement."], "values": {"unscreened_plasma_energy_of_free_electrons_eV": 5.49, "least_unscreened_plasma_energy_over_polarisations_eV": 4.83, "polarisation_of_plasmon_and_onset": "along a", "lowest_plasmon_eV": 19.48, "interband_onset_eV": null, "reflectance_percent": {"450 nm": 51, "550 nm": 59, "633 nm": 63, "650 nm": 63}, "permittivity_at_633_nm": {"ε1": -8.9, "ε2": 18}, "interband_ε2": {"0.5 eV": 54, "0.75 eV": 41, "1 eV": 32, "1.25 eV": 30, "1.5 eV": 23, "2 eV": 17, "3 eV": 9.2, "5 eV": 6.4}, "plasmonic_quality_−ε1/ε2_at_633_nm": 0.49, "colour_CIELAB": {"L*": 81, "a*": 1, "b*": 8, "C*": 8}, "sunlight_absorbed_by_an_opaque_piece_percent": 36, "daylight_through_a_10_nm_film_percent": 29, "width_of_hyperbolic_range_eV": 0.0, "absorption_of_a_small_sphere_in_water_um2_per_um3": {"400 to 700 nm": 21, "700 to 1350 nm": 4.8}, "mean_interband_ε2_from_800_to_2500_nm": 35}, "structure": {"cell": {"a": 3.338, "b": 4.189, "c": 16.593}, "sites": [["Pd", "4i", 0, 0, 0.2395], ["Pt", "2a", 0, 0, 0], ["Pt", "4j", 0.5, 0, 0.3835], ["Al", "2c", 0.5, 0.5, 0], ["Al", "4j", 0.5, 0, 0.1304]], "relaxed_in": "r²SCAN", "starting_structure": "a calculated one from the Alexandria database"}, "ground_state": {"method": "r²SCAN", "program": "dft", "energy_above_hull_meV_per_atom": 80, "magnetic_order": "none"}, "notes_on_the_results": {"notes": ["The free electrons' plasma energy is 5.49 eV (6.6 along a, 4.8 along b and 4.9 along c). The plasmon is given for light polarised along a, where the crystal conducts best. That polarisation's ε₁ first rises through zero at 4.37 eV, but with an ε₂ of 5.0 that is too damped to count as a plasmon. The lowest zero that is sharp, or has little loss, is the plasmon at 19.48 eV.", "For light polarised along a, the ε₂ of the transitions between bands is already over 1 at 0.3 eV, the lowest energy that is looked at, so no onset is given. A clear window, in which it stays under 1 just above the plasmon, is looked for only where the plasmon lies under 5 eV.", "At 633 nm, by axis, ε is −14 + 19i along a, −4.3 + 15i along b and −8.4 + 20i along c. Depending on the polarisation, it reflects 70% along a, 56% along b and 63% along c, a contrast of 14 points.", "The absorption of a small sphere of it in water has no strong, clear peak between 0.5 and 5 eV, but rises to 49 μm² per μm³ by 5 eV. The sphere's plasmon needs ε₁ near −3.5 and a small ε₂.", "From 2.86 eV to 4.59 eV, ε₁ is negative for one polarisation and positive for another. But to count as hyperbolic it has to be larger in size than ε₂ in both, and no such range is 0.05 eV wide. Within that stretch it comes nearest at 3.52 eV, where ε is −2.7 + 6.9i along a, 1.7 + 9.6i along b and −1.2 + 9.2i along c."]}, "run_times": {"this_property": ["r²SCAN single point with independent-particle optics (8 atoms, 512 k-points, 113 bands, k·p interpolation between the k-points): 80 s on 4 vCPUs (AMD EPYC)."]}}